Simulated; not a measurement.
{"material": "amorphous In₉₄Zn₆ oxide", "nominal_atomic_percent": {"In": 38.06, "O": 59.51, "Zn": 2.43}, "how_its_cells_were_made": "The learned potential PET-MAD-S 1.6 cooled 6 melts of about 100 atoms (starting temperature 3300 to 3600 K) at 75 to 240 K/ps, with its pressure corrected to DFT's, to 45% of their starting temperature, and then to 300 K in a few ps. VASP, in r²SCAN+rVV10 without spin, then relaxed each glass's atoms and volume at 0 K. Springs kept the hot anions from pairing. So fast a quench leaves more disorder than a real glass has, and the composition may really crystallise or unmix.", "cell": "Number 1 of 6. One cell's values scatter about the glass's.", "atoms_in_the_cell": {"In": 38, "O": 59, "Zn": 2}, "structure": {"method": "A learned potential's quench, last relaxed in r²SCAN+rVV10 by our DFT code.", "cubic_cell_side_angstrom": 11.042, "positions_angstrom": {"In": [[10.17, 6.42, 3.5], [4.3, 2.07, 5.3], [4.58, 10.08, 0.55], [9.3, 3.02, 9.94], [5.32, 8.99, 8.67], [9.83, 2.37, 4.75], [4.39, 6.71, 4.2], [4.62, 3.76, 2.35], [9.93, 5.14, 6.8], [1.02, 2.65, 8.02], [2.13, 8.59, 2.83], [7.53, 10.17, 0.59], [6.49, 2.06, 10.98], [6.4, 5.43, 9.01], [6.93, 2.91, 7.19], [6.71, 1.08, 3.21], [3.32, 3.92, 10.13], [5.33, 6.91, 0.67], [3.93, 1.04, 8.62], [1.65, 4.68, 4.52], [7.06, 5.3, 5.01], [7.34, 11.01, 6.26], [1.12, 0.31, 5.89], [0.48, 3.4, 1.64], [4.35, 9.82, 5.7], [1.31, 0.58, 10.5], [9.74, 8.79, 6.11], [7.24, 8.65, 3.46], [3.83, 4.6, 7.09], [8.61, 7.86, 8.88], [10.72, 8.39, 0.35], [10.08, 10.37, 3.39], [0.7, 5.79, 9.46], [2.44, 0.88, 2.91], [1.93, 7.63, 6.34], [9.15, 0.06, 9.08], [2.31, 8.67, 9.45], [2.32, 5.92, 1.38]], "O": [[0.22, 6.0, 5.47], [4.71, 2.29, 10.18], [6.54, 3.11, 1.77], [8.6, 9.63, 7.66], [1.25, 6.64, 3.09], [9.65, 7.14, 1.63], [8.19, 10.36, 2.55], [1.11, 7.42, 8.21], [0.56, 9.77, 10.01], [2.68, 3.32, 5.71], [9.07, 6.99, 7.0], [2.06, 0.71, 7.64], [8.03, 1.27, 7.72], [10.66, 1.48, 9.38], [3.11, 0.32, 4.99], [4.22, 5.02, 0.71], [2.24, 2.23, 9.67], [9.58, 3.96, 0.77], [8.34, 1.17, 10.76], [0.53, 0.78, 3.91], [6.31, 7.29, 4.73], [4.75, 2.55, 7.34], [5.4, 10.69, 7.31], [6.12, 10.33, 10.05], [2.45, 4.1, 2.63], [4.37, 5.32, 8.99], [1.54, 7.31, 11.01], [10.87, 3.94, 3.57], [8.63, 2.0, 3.18], [6.28, 8.59, 1.55], [8.98, 9.36, 10.41], [9.28, 10.88, 5.29], [7.37, 3.56, 9.27], [9.89, 6.69, 10.01], [8.33, 5.38, 3.39], [5.97, 0.45, 1.36], [3.19, 8.45, 4.66], [4.27, 8.2, 10.43], [1.37, 4.55, 0.06], [4.31, 1.88, 3.18], [7.0, 5.95, 10.97], [3.08, 5.99, 5.68], [10.42, 4.22, 8.58], [6.2, 10.18, 4.59], [5.2, 4.75, 4.08], [2.01, 4.52, 8.26], [9.26, 8.28, 4.16], [6.13, 4.88, 6.87], [0.01, 2.12, 6.32], [3.15, 10.19, 2.03], [6.44, 1.81, 5.25], [8.55, 3.86, 5.91], [0.36, 9.44, 2.11], [6.64, 7.44, 8.53], [3.82, 7.21, 2.23], [3.53, 8.69, 7.49], [3.22, 10.62, 10.02], [1.26, 1.54, 1.3], [0.68, 9.26, 5.77]], "Zn": [[8.82, 5.89, 0.49], [8.3, 3.74, 2.34]]}}, "density": {"method": "The volume that VASP's r²SCAN+rVV10 gave after the learned potential's quench.", "known_error": "It was 4% from the measured density (root mean square) in 45 oxide glasses and dense films.", "g_per_cm3": 6.71}, "thermal_conductivity": {"method": "Calculated by the harmonic theory of Allen and Feldman, in r²SCAN+rVV10 without spin, by our plane-wave PAW DFT code. That relaxed the cell's atoms again at its volume, to 0.003 eV/Å, and found its force constants by perturbation theory, at 500 eV and Γ. They were interpolated to 4×4×4 wavevectors, with the long-ranged forces of the Born charges. A mode's diffusivity sums its couplings to the others by the heat flux, and we gave that sum's delta function a Gaussian's standard deviation of 0.97 meV, which is four spacings of the lower half of the modes. The modes have Bose–Einstein statistics, and the structure is frozen at every temperature. Anharmonicity, the long free paths of sound waves, any electrons' heat and a film's interfaces are left out.", "known_error": "It usually reads low, and it failed its check on films. For about 55 bulk oxide glasses at room temperature, it gave a median 0.8 of the measured value, and 0.65 to 1.1 for eight in ten. About a quarter of those were measured as diffusivities, which we multiplied by our own heat capacities. For 19 oxide and nitride films the median was 0.8 too, but that range was 0.5 to 1.6, and it predicted the changes between one laboratory's films no better than assuming none. In–Zn and In–Ga–Zn oxides read 0.45 to 0.75, and no oxide of Hf or Zr could be checked. Other temperatures are nearly unchecked, and the cold values can be much lower still, as Si₃N₄'s was at 100 K.", "cautions": ["Some of these results are doubtful; see the notes after them."], "at_300_k_w_per_m_k": 0.766, "along_x_y_and_z_at_300_k_w_per_m_k": [0.812, 0.729, 0.756], "by_temperature_w_per_m_k": {"100 K": 0.442, "150 K": 0.573, "200 K": 0.663, "250 K": 0.724, "300 K": 0.766, "400 K": 0.815, "500 K": 0.842, "600 K": 0.858}, "notes_on_the_results": {"cautions": ["In this cell, the Bragg reflections are near or over our limit for a glass, so there may be some crystalline order."]}}, "dielectric_response": {"method": "Perturbation theory in r²SCAN+rVV10 by our DFT code, on a shifted 2×2×2 mesh, with the ions' part from the harmonic modes at Γ. One soft mode can dominate that part in a cell.", "known_error": "These weren't themselves checked against measurements. In 356 oxide cells both constants were a median 2% above those of a method in VASP, whose static constant erred by about 25% against measured oxides. That one was 1.6 to 1.8 times too high for five of nine films with much La or Zr, and only 0.4 to 0.6 of the four highest measured constants, those of Nb₂O₅, SrTa₂O₆, LaLuO₃ and a bismuth borate.", "electronic_dielectric_constant": 4.53, "static_dielectric_constant": 16.2, "mean_born_charges_e": {"In": 3.22, "O": -2.15, "Zn": 2.16}}, "notes_on_the_results": {"remarks": ["5 of the 6 melts showed Bragg peaks at first, and ended amorphous only when cooled again, faster."]}, "run_times": ["r²SCAN+rVV10 relaxation, perturbation theory with a field and Allen–Feldman sums in our DFT code (99 atoms): 919 s on 16 vCPUs (AMD EPYC)."]}